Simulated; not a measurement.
{"case": "Te in place of Si at the interface of SiO₂ on Si(001), rough model", "method": "The results below are calculated by density functional theory, and not measured. Each follows the name of its functional. The learned potential PET-MAD relaxed 272 starting structures. From its lowest, undistorted sites and displacements of the best, r²SCAN in our DFT code (PAW, 500 eV, Gaussian smearing of 0.1 eV) relaxed 41 to 0.02 eV/Å on a shifted 3×3 k-mesh, and gave the listed sites' values on 6×6. The slab has a dipole correction. Its two ends are held, at the distance that PET-MAD's relaxation or else the clean cell gave, unless r²SCAN's stress across it was over 0.3 GPa and so reset that. HSE06, also in our DFT code, ran on the whole cell at r²SCAN's structures. Its value is its difference from r²SCAN on 3×3, added to r²SCAN's. Taking that on 2×2 instead moves the energies and shifts that are given by up to 0.01 eV. For the lower density, only each region's lowest site, and any undistorted rival of a distorted one, were relaxed again by r²SCAN in a wider cell, with spin where they had it and values on 2×2. The meshes leave a change of under about 0.03 eV between the densities unresolved. A site has spin only where a moment is given. Nothing has spin–orbit coupling.", "check_against_measurements": "This method failed its check against measurements: at Si/SiO₂, r²SCAN missed six segregation energies from silicon's interior by 0.46 eV (root mean square), binding all five donors and acceptors 0.4 to 0.5 eV too weakly, and HSE06 did no better. Four energies that involve the oxide's interior put the dopant 2.5 to 4.6 eV too high there, and five potential steps missed measured changes in the band offset, mostly at unknown densities of dopant, by 1.06 eV, against 0.64 eV for guessing no change. No measurement tested the offsets themselves, which site is lowest, or any interface but SiO₂ on Si and on SiC.", "numerical_checks": "In 13 cases at insulators, r²SCAN single points in VASP came within 0.06 eV of our DFT code's for one segregation energy each and any shift, and a finer k-mesh moved those by up to 0.03 eV. A longer search found one lower site for that energy, of N by 0.18 eV, and a form of Se in Si that only a dense sheet can take.", "limits": "This is one ordered interface at 0 K, with one dopant atom in each cell. It has no steps, dislocations, vacancies, clusters or second phases, which can dominate a real sample, and nothing tests whether so much of the dopant would dissolve.", "interface": "Calculated figures here are r²SCAN's, unless another method is named. The slab has 30 Å of Si(001), at r²SCAN's lattice constant (a = 5.444 Å), under 14 Å of SiO₂. The oxide is one small network of SiO₄ tetrahedra, of about 2.2 g/cm³ on average, which stands in for the glass but repeats with the cell. The middle of its widest cage is about 3.2 Å from the nearest atom. No bond dangles, and hydrogen closes both outer faces. The cell has five Si atoms that bond both to O and to the semiconductor, with which they are counted. They lie over 3.6 Å of height, and of them one has one O neighbour, one has two O neighbours and three have three O neighbours. Three O atoms each bridge two of them. It is from 256 networks that were annealed by switching bonds under a model of springs. Of the denser ones with this bonding, the learned potential PET-MAD picked and annealed four of low energy, and r²SCAN's energies chose among those. It is metastable, as PET-MAD puts a network with another bonding at least 1 eV a cell lower. A real interface has many local structures, and this is only one. It was relaxed in r²SCAN with its top free, and its outer atoms at both ends are held from then on. Two dozen coolings of 3 ps with PET-MAD, which began at 700 to 1900 K, all returned to it.", "definitions": "The segregation energy is that of the cell with Te on the lowest site found at the interface, less that with it on the lowest found in one side's interior, both in place of Si. It is negative where the dopant prefers the interface, which reaches from about 4.1 Å under the boundary to 3.4 Å over it. The boundary is the height at which Si, below, meets SiO₂. The energies in sites count from that lowest site at the interface. Every cell is neutral and has one dopant, so in an interior too the dopants form a sheet. Its carriers can pass to the other side, 1 to 2 nm away, so that reference isn't a bulk crystal's at a set Fermi level. The shift, or potential step, is the rise that the dopant gives to the bands of SiO₂ against those of Si, from the electrostatic potential at each side's deep atoms. Te was also tried in place of O or as an interstitial, with DFT only where the potential put that near the lowest. Sites that replace different atoms are compared at the chemical potentials that the crystals Si and SiO₂ set, which is the oxygen-poor limit, with silica or germania in the quartz form.", "warnings": ["Some of these results are doubtful; see the notes after them."], "dopant_density_in_1e14_per_cm2": 1.69, "segregation_energy_eV": {"from the interior of Si": {"r2SCAN": -1.43, "HSE06": -1.3}, "from the interior of SiO₂": {"r2SCAN": null, "HSE06": null}}, "potential_step_eV": {"r2SCAN": 0.12, "HSE06": 0.12}, "lowest_site_at_the_interface": {"relaxed_in": "r2SCAN", "place": "the interface", "sort": "in place of Si", "height_over_the_boundary_A": -2.4, "neighbours": "2 Si at 2.51 to 2.54 Å", "replaces_atom": 8, "moved_off_that_site_A": 1.8, "an_atom_beside_it_bonds_to_one_beside_its_copy_in_the_next_cell": true, "largest_move_of_another_atom_A": 1.2}, "partition_energy_eV": {"inside SiO₂ less inside Si": {"r2SCAN": null, "HSE06": null}}, "at_a_lower_density_in_r2SCAN": {"dopant_density_in_1e14_per_cm2": 0.42, "segregation_energy_eV": {"from the interior of Si": -1.68, "from the interior of SiO₂": null}, "potential_step_eV": 0.01, "neighbours_at_the_interface": "2 Si at 2.51 to 2.55 Å"}, "over_all_sorts_of_site_in_r2SCAN": {"lowest_sort": {"at the interface": "in place of O"}, "segregation_energy_eV": {}, "potential_step_eV": -0.06}, "sites": [{"relaxed_in": "r2SCAN", "place": "the interior of Si", "sort": "in place of Si", "height_over_the_boundary_A": -13.3, "neighbours": "2 Si at 2.53 Å", "replaces_atom": 39, "an_atom_beside_it_bonds_to_one_beside_its_copy_in_the_next_cell": true, "largest_move_of_another_atom_A": 0.8, "counts_as_the_interface": false, "energy_eV": {"r2SCAN": 1.43, "HSE06": 1.3}, "raises_the_upper_ends_levels_against_the_lowers_by_eV": {"r2SCAN": 0.27}}, {"relaxed_in": "r2SCAN", "place": "the sixth atomic layer of Si", "sort": "in place of Si", "height_over_the_boundary_A": -7.8, "neighbours": "2 Si at 2.53 to 2.54 Å", "replaces_atom": 21, "an_atom_beside_it_bonds_to_one_beside_its_copy_in_the_next_cell": true, "largest_move_of_another_atom_A": 0.8, "counts_as_the_interface": false, "energy_eV": {"r2SCAN": 1.41}, "raises_the_upper_ends_levels_against_the_lowers_by_eV": {"r2SCAN": -0.28}}, {"relaxed_in": "r2SCAN", "place": "the third atomic layer of Si", "sort": "in place of Si", "height_over_the_boundary_A": -3.3, "neighbours": "2 Si at 2.51 to 2.56 Å", "replaces_atom": 11, "moved_off_that_site_A": 0.6, "an_atom_beside_it_bonds_to_one_beside_its_copy_in_the_next_cell": true, "largest_move_of_another_atom_A": 1.0, "counts_as_the_interface": true, "energy_eV": {"r2SCAN": 0.86}, "potential_step_eV": {"r2SCAN": null}}, {"relaxed_in": "r2SCAN", "place": "the interface", "sort": "in place of Si", "height_over_the_boundary_A": -2.4, "neighbours": "2 Si at 2.51 to 2.54 Å", "replaces_atom": 8, "moved_off_that_site_A": 1.8, "an_atom_beside_it_bonds_to_one_beside_its_copy_in_the_next_cell": true, "largest_move_of_another_atom_A": 1.2, "counts_as_the_interface": true, "energy_eV": {"r2SCAN": 0.0, "HSE06": 0.0}, "potential_step_eV": {"r2SCAN": 0.12, "HSE06": 0.12}}, {"relaxed_in": "r2SCAN", "place": "the first atomic layer of Si", "sort": "in place of Si", "height_over_the_boundary_A": -2.3, "neighbours": "1 O at 2.13 Å and 3 Si at 2.63 to 2.75 Å", "replaces_atom": 8, "moved_off_that_site_A": 0.6, "largest_move_of_another_atom_A": 0.6, "counts_as_the_interface": true, "energy_eV": {"r2SCAN": 2.26}, "potential_step_eV": {"r2SCAN": 0.29}}, {"relaxed_in": "r2SCAN", "place": "the interface", "sort": "in place of Si", "height_over_the_boundary_A": -2.3, "neighbours": "2 Si at 2.47 to 2.58 Å", "replaces_atom": 6, "moved_off_that_site_A": 1.8, "an_atom_beside_it_bonds_to_one_beside_its_copy_in_the_next_cell": true, "largest_move_of_another_atom_A": 1.0, "counts_as_the_interface": true, "energy_eV": {"r2SCAN": 0.67}, "potential_step_eV": {"r2SCAN": null}}, {"relaxed_in": "r2SCAN", "place": "the second atomic layer of Si", "sort": "in place of Si", "height_over_the_boundary_A": -2.1, "neighbours": "2 Si at 2.51 to 2.53 Å", "replaces_atom": 7, "moved_off_that_site_A": 0.5, "an_atom_beside_it_bonds_to_one_beside_its_copy_in_the_next_cell": true, "largest_move_of_another_atom_A": 0.9, "counts_as_the_interface": true, "energy_eV": {"r2SCAN": 1.01}, "potential_step_eV": {"r2SCAN": null}}, {"relaxed_in": "r2SCAN", "place": "the interface", "sort": "in place of O", "height_over_the_boundary_A": -0.7, "neighbours": "2 Si at 2.43 to 2.48 Å", "replaces_atom": 125, "moved_off_that_site_A": 1.0, "counts_as_the_interface": true, "energy_eV": {"r2SCAN": -0.03}, "potential_step_eV": {"r2SCAN": -0.11}}, {"relaxed_in": "r2SCAN", "place": "the interface", "sort": "in place of O", "height_over_the_boundary_A": 1.3, "neighbours": "2 Si at 2.47 to 2.49 Å", "replaces_atom": 132, "moved_off_that_site_A": 0.9, "counts_as_the_interface": true, "energy_eV": {"r2SCAN": -0.07, "HSE06": -0.05}, "potential_step_eV": {"r2SCAN": -0.06, "HSE06": -0.08}}, {"relaxed_in": "r2SCAN", "place": "the interior of SiO₂", "sort": "in place of O", "height_over_the_boundary_A": 8.0, "neighbours": "2 Si at 2.44 to 2.46 Å", "replaces_atom": 128, "moved_off_that_site_A": 1.3, "largest_move_of_another_atom_A": 0.7, "counts_as_the_interface": false, "energy_eV": {"r2SCAN": 0.3}}, {"relaxed_in": "r2SCAN", "place": "the interior of SiO₂", "sort": "in place of Si", "height_over_the_boundary_A": 8.3, "neighbours": "4 O at 1.88 to 2.00 Å", "replaces_atom": 115, "moved_off_that_site_A": 0.5, "largest_move_of_another_atom_A": 0.8, "counts_as_the_interface": false, "energy_eV": {"r2SCAN": 6.49, "HSE06": 6.44}}], "change_in_an_electrons_potential_energy": {"about": "In r²SCAN, with the dopant on that lowest site: the median over the other atoms in slices of 4 Å, against the deep atoms of Si.", "height_over_the_boundary_A": [-29, -26, -21, -17, -14, -11, -6, -2, 2, 6, 10, 13], "eV": [0.0, 0.0, 0.0, 0.0, 0.0, 0.0, 0.01, 0.05, 0.05, 0.1, 0.12, 0.12]}, "why_null": ["For r²SCAN's segregation energy from SiO₂, HSE06's segregation energy from SiO₂, r²SCAN's partition energy, HSE06's partition energy and the lower density's energy from SiO₂: such values for the interior of SiO₂ missed measurements by 2.5 eV or more, so the calculated energies in the oxide are given only in sites.", "For a shift in sites: a site's form may exist only in a dense sheet, and no wider cell bore it out."], "structures": {"about": "Cartesian positions in Å, both relaxed in r²SCAN. The doped one has the lowest site at the interface, and began from PET-MAD's relaxed structure. Atoms count from 1.", "cell": [[7.6995, 0.0, 0.0], [0.0, 7.6995, 0.0], [0.0, 0.0, 58.3176]], "boundary_z": 37.05, "held_atoms": [81, 82, 83, 84, 85, 86, 87, 88, 89, 90, 91, 92, 93, 94, 95, 96, 109, 110, 112, 116, 117, 118, 119, 129, 134, 142, 144, 146, 157], "clean": ["Si 6.149 6.860 42.701", "Si 4.092 1.132 38.135", "Si 6.162 5.163 36.612", "Si 3.334 7.325 49.891", "Si 5.597 1.991 34.563", "Si 5.263 5.739 34.473", "Si 1.833 2.012 34.747", "Si 2.822 5.720 34.547", "Si 5.727 3.859 33.147", "Si 5.732 0.011 33.292", "Si 1.974 0.002 33.460", "Si 2.034 3.858 33.271", "Si 3.842 3.799 31.778", "Si 3.814 0.033 31.926", "Si 0.045 7.668 32.045", "Si 0.057 3.883 31.957", "Si 3.849 1.878 30.475", "Si 3.818 5.799 30.550", "Si 0.047 1.904 30.647", "Si 0.009 5.797 30.594", "Si 5.833 1.898 29.226", "Si 5.777 5.790 29.229", "Si 1.901 1.903 29.181", "Si 1.905 5.791 29.191", "Si 5.793 3.845 27.881", "Si 5.802 7.693 27.841", "Si 1.910 7.694 27.813", "Si 1.913 3.849 27.850", "Si 3.860 3.843 26.513", "Si 3.862 7.701 26.491", "Si 7.698 7.688 26.452", "Si 7.695 3.851 26.484", "Si 3.856 1.927 25.133", "Si 3.861 5.767 25.140", "Si 7.697 1.928 25.117", "Si 0.000 5.762 25.106", "Si 5.773 1.926 23.759", "Si 5.772 5.767 23.757", "Si 1.931 1.926 23.768", "Si 1.938 5.767 23.767", "Si 5.773 3.846 22.394", "Si 5.774 7.697 22.403", "Si 1.931 7.697 22.409", "Si 1.933 3.846 22.400", "Si 3.851 3.846 21.033", "Si 3.851 7.698 21.040", "Si 0.004 7.697 21.047", "Si 0.004 3.848 21.042", "Si 3.851 1.921 19.675", "Si 3.851 5.774 19.677", "Si 0.004 1.921 19.682", "Si 0.003 5.774 19.682", "Si 5.779 1.922 18.319", "Si 5.778 5.774 18.319", "Si 1.925 1.922 18.317", "Si 1.926 5.774 18.317", "Si 5.777 3.848 16.959", "Si 5.777 7.698 16.956", "Si 1.925 7.698 16.955", "Si 1.926 3.848 16.957", "Si 3.852 3.848 15.597", "Si 3.852 7.698 15.596", "Si 0.001 7.698 15.594", "Si 0.001 3.849 15.596", "Si 3.851 1.924 14.235", "Si 3.851 5.773 14.235", "Si 0.001 1.924 14.234", "Si 0.001 5.773 14.234", "Si 5.775 1.924 12.873", "Si 5.775 5.774 12.873", "Si 1.926 1.924 12.874", "Si 1.926 5.774 12.874", "Si 5.775 3.849 11.513", "Si 5.775 7.699 11.513", "Si 1.926 7.699 11.514", "Si 1.926 3.849 11.513", "Si 3.850 3.850 10.153", "Si 3.850 7.699 10.154", "Si 0.001 7.699 10.154", "Si 0.001 3.850 10.154", "Si 3.850 1.925 8.796", "Si 3.850 5.775 8.796", "Si 0.000 1.925 8.796", "Si 0.000 5.775 8.796", "Si 5.775 1.925 7.435", "Si 5.775 5.775 7.435", "Si 1.925 1.925 7.435", "Si 1.925 5.775 7.435", "H 5.775 0.771 6.500", "H 5.775 3.079 6.500", "H 5.775 6.929 6.500", "H 5.775 4.621 6.500", "H 1.925 3.079 6.500", "H 1.925 0.771 6.500", "H 1.925 4.621 6.500", "H 1.925 6.929 6.500", "Si 3.766 2.216 36.058", "Si 3.340 4.302 37.061", "Si 6.926 4.213 41.333", "Si 2.335 1.243 44.750", "Si 1.816 4.407 39.755", "Si 4.218 2.984 40.707", "Si 0.053 5.374 47.595", "Si 1.812 7.519 39.680", "Si 6.989 0.030 38.036", "Si 2.625 6.839 46.898", "Si 3.586 0.515 42.098", "Si 5.014 2.665 45.498", "Si 6.096 1.092 50.605", "Si 7.392 6.054 50.669", "Si 7.270 1.867 43.464", "Si 4.729 4.573 50.382", "Si 6.166 2.924 48.227", "Si 7.448 2.336 35.909", "Si 5.402 5.816 45.627", "H 2.227 0.059 50.742", "H 6.005 2.037 51.720", "H 0.841 5.575 51.435", "H 4.128 3.578 51.271", "O 7.110 0.464 42.672", "O 7.122 6.288 37.299", "O 4.747 7.099 41.891", "O 7.127 3.837 36.520", "O 4.017 6.370 46.234", "O 2.539 5.413 36.153", "O 2.925 7.490 48.341", "O 0.271 4.074 40.093", "O 3.469 2.308 45.194", "O 4.629 0.529 50.229", "O 2.953 0.335 43.561", "O 5.772 6.526 44.234", "O 4.810 4.898 37.526", "O 4.326 2.253 39.278", "O 7.079 7.593 51.063", "O 5.421 4.039 40.789", "O 7.002 5.681 42.003", "O 5.220 4.247 45.345", "O 2.773 3.683 40.831", "O 2.720 0.317 38.433", "O 5.402 0.180 38.307", "O 1.549 5.625 47.022", "O 6.104 5.133 51.039", "O 5.092 3.919 48.937", "O 7.682 6.012 49.077", "O 2.368 0.521 41.026", "O 3.662 5.763 50.172", "O 6.621 6.068 46.665", "O 4.331 1.952 41.946", "O 5.408 2.199 47.000", "O 0.238 0.073 39.360", "O 1.955 0.280 45.980", "O 6.022 1.935 44.482", "O 7.434 3.784 47.684", "O 2.292 3.975 38.267", "O 0.981 1.962 44.255", "O 2.066 5.969 39.906", "O 6.701 1.834 49.291", "O 7.509 1.254 37.124", "O 7.266 3.097 42.432"], "doped": ["Si 6.239 6.854 42.672", "Si 4.147 0.950 38.204", "Si 6.527 4.883 37.048", "Si 3.338 7.325 49.891", "Si 5.576 1.919 34.771", "Si 5.421 5.571 35.069", "Si 1.797 1.965 34.846", "Te 1.132 5.816 34.835", "Si 5.588 3.841 33.445", "Si 5.556 -0.143 33.649", "Si 1.682 0.100 33.394", "Si 1.712 3.815 33.381", "Si 3.672 3.865 32.090", "Si 3.685 -0.046 32.172", "Si -0.287 7.695 32.134", "Si -0.219 3.805 32.055", "Si 3.645 1.892 30.786", "Si 3.663 5.780 30.737", "Si -0.274 1.884 30.712", "Si -0.190 5.772 30.760", "Si 5.529 1.913 29.355", "Si 5.592 5.774 29.384", "Si 1.712 1.881 29.419", "Si 1.733 5.771 29.390", "Si 5.580 3.849 28.019", "Si 5.584 7.686 28.007", "Si 1.745 7.685 28.019", "Si 1.742 3.822 28.056", "Si 3.659 3.841 26.666", "Si 3.668 7.681 26.649", "Si 7.523 7.691 26.660", "Si 7.526 3.833 26.677", "Si 3.690 1.916 25.301", "Si 3.679 5.758 25.293", "Si 7.543 1.917 25.301", "Si -0.158 5.759 25.308", "Si 5.622 1.917 23.941", "Si 5.621 5.759 23.944", "Si 1.773 1.917 23.937", "Si 1.764 5.763 23.932", "Si 5.641 3.839 22.575", "Si 5.640 7.687 22.583", "Si 1.788 7.691 22.575", "Si 1.788 3.839 22.572", "Si 3.722 3.841 21.213", "Si 3.722 7.690 21.217", "Si -0.131 7.691 21.214", "Si -0.130 3.840 21.211", "Si 3.741 1.915 19.853", "Si 3.741 5.767 19.852", "Si -0.111 1.915 19.850", "Si -0.110 5.767 19.851", "Si 5.671 1.917 18.488", "Si 5.672 5.768 18.489", "Si 1.822 1.917 18.490", "Si 1.822 5.768 18.490", "Si 5.691 3.844 17.127", "Si 5.691 7.693 17.126", "Si 1.842 7.693 17.127", "Si 1.842 3.843 17.128", "Si 3.772 3.845 15.765", "Si 3.773 7.694 15.764", "Si -0.077 7.695 15.764", "Si -0.077 3.845 15.765", "Si 3.792 1.921 14.402", "Si 3.792 5.770 14.402", "Si -0.057 1.921 14.402", "Si -0.057 5.770 14.403", "Si 5.724 1.922 13.040", "Si 5.724 5.772 13.040", "Si 1.874 1.922 13.040", "Si 1.874 5.772 13.040", "Si 5.743 3.847 11.679", "Si 5.743 7.697 11.679", "Si 1.893 7.697 11.679", "Si 1.893 3.847 11.678", "Si 3.824 3.849 10.318", "Si 3.824 7.699 10.318", "Si -0.026 7.699 10.318", "Si -0.025 3.849 10.317", "Si 3.850 1.925 8.959", "Si 3.850 5.775 8.959", "Si 0.000 1.925 8.959", "Si 0.000 5.775 8.959", "Si 5.775 1.925 7.598", "Si 5.775 5.775 7.598", "Si 1.925 1.925 7.598", "Si 1.925 5.775 7.598", "H 5.775 0.771 6.663", "H 5.775 3.079 6.663", "H 5.775 6.929 6.663", "H 5.775 4.621 6.663", "H 1.925 3.079 6.663", "H 1.925 0.771 6.663", "H 1.925 4.621 6.663", "H 1.925 6.929 6.663", "Si 3.739 2.122 36.204", "Si 3.748 4.291 37.098", "Si 7.079 4.195 41.270", "Si 2.421 1.247 44.761", "Si 1.957 4.528 39.693", "Si 4.369 2.947 40.668", "Si 0.083 5.385 47.593", "Si 1.837 7.565 39.853", "Si 7.068 -0.149 38.235", "Si 2.670 6.836 46.891", "Si 3.698 0.581 42.145", "Si 5.096 2.673 45.478", "Si 6.096 1.092 50.605", "Si 7.392 6.054 50.669", "Si 7.371 1.871 43.441", "Si 4.729 4.573 50.382", "Si 6.189 2.933 48.227", "Si 7.511 2.118 36.070", "Si 5.453 5.825 45.604", "H 2.227 0.059 50.742", "H 6.005 2.037 51.720", "H 0.841 5.575 51.435", "H 4.128 3.578 51.271", "O 7.213 0.451 42.676", "O 7.384 6.000 37.869", "O 4.846 7.163 41.862", "O 7.451 3.543 36.895", "O 4.061 6.370 46.214", "O 3.915 5.376 35.854", "O 2.960 7.487 48.335", "O 0.437 4.048 40.031", "O 3.547 2.319 45.197", "O 4.629 0.529 50.229", "O 3.089 0.329 43.607", "O 5.834 6.511 44.199", "O 5.175 4.484 37.896", "O 4.485 2.043 39.343", "O 7.079 7.593 51.063", "O 5.590 3.976 40.704", "O 7.070 5.670 41.947", "O 5.286 4.256 45.334", "O 2.948 3.686 40.633", "O 2.756 0.186 38.550", "O 5.449 -0.042 38.303", "O 1.584 5.629 47.027", "O 6.104 5.133 51.039", "O 5.101 3.918 48.935", "O 7.682 6.012 49.077", "O 2.447 0.654 41.113", "O 3.662 5.763 50.172", "O 6.668 6.086 46.647", "O 4.416 2.033 42.007", "O 5.472 2.201 46.982", "O 0.269 0.197 39.550", "O 2.006 0.288 45.982", "O 6.118 1.964 44.457", "O 7.459 3.796 47.693", "O 2.489 4.462 38.140", "O 1.078 1.962 44.236", "O 2.034 6.030 40.216", "O 6.701 1.834 49.291", "O 7.591 0.856 37.093", "O 7.406 3.088 42.389"]}, "notes_on_the_results": {"warnings": ["On one or more of the main sites, an atom beside Te bonds to one beside its copy in the next cell. A lone dopant may not be able to take that form, so any values at the lower density are the better guide.", "In r²SCAN the segregation energy from Si changes by −0.25 eV at the lower density, so the main value isn't a lone dopant's."]}, "run_times": ["r²SCAN relaxation in our DFT code, 77 runs (159 to 160 atoms): 99 to 612 s each on 16 vCPUs (AMD EPYC).", "search of the dopant's sites with the learned potential PET-MAD (159 atoms): 583 s on 16 vCPUs (AMD EPYC).", "r²SCAN single point in our DFT code, 26 runs (2 to 159 atoms): 4 to 292 s each on 16 vCPUs (AMD EPYC).", "HSE06 single point in our DFT code, 8 runs (2 to 159 atoms): 7 to 313 s each on 16 vCPUs (AMD EPYC).", "HSE06 single point in our DFT code, 4 runs (159 atoms): 110 to 143 s each on 32 vCPUs (AMD EPYC).", "r²SCAN relaxation in our DFT code, 4 runs (636 atoms): 305 to 1,241 s each on 60 vCPUs (Intel Xeon).", "r²SCAN single point in our DFT code, 4 runs (636 atoms): 110 to 429 s each on 32 vCPUs (AMD EPYC).", "r²SCAN band edges of a bulk crystal in our DFT code, 2 runs (2 atoms): 4 to 5 s each on 16 vCPUs (AMD EPYC).", "HSE06 band edges of a bulk crystal in our DFT code (2 atoms): 6 s on 16 vCPUs (AMD EPYC)."]}